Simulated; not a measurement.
{"guest": "B", "face": "MnP-type RhSi(011)", "about": "B in place of Si, from the face inwards. That bears on whether it gathers at the face of a growing film of RhSi, or is buried in it. The face was cut from the crystal with a = 5.57, b = 3.11, c = 6.39 Å, with Si outermost.", "method": "Plane-wave PAW DFT in VASP 6.6.1, with its usual datasets at 450 eV. rev-vdW-DF2 made the structures, from the proposals of the learned potential PET-MAD. RPBE, BEEF-vdW and r²SCAN+rVV10 are single points on those, with all lengths scaled to each one's own lattice. The face is an ideal one, in a small cell with no other defect, and energies are electronic unless they say otherwise. The slab is Rh32Si32, 9.8 Å thick with its lowest 20 atoms held, in a cell of 0.79 nm² by 23.6 Å. Its k-mesh is 3×3 for structures and 4×4 shifted for energies, which are extrapolated from a Gaussian smearing of 0.2 eV, and have a dipole correction. The slab's runs have no spin, and each state was tested for a magnet from one start in rev-vdW-DF2. Against rev-vdW-DF2's, lengths are +0.8% in RPBE, +0.5% in BEEF-vdW, -0.5% in r²SCAN+rVV10. The guest is counted from BH3 less 3/2 H2, in the gas, and the atom that it replaces from solid Si, which needn't be in equilibrium with this compound.", "search": "One Si atom was replaced in each of 4 of its planes. At each site, PET-MAD relaxed 32 starts up to 1.5 Å off the site, and DFT the lowest one or two that stayed within 2.4 Å of it and left the other atoms on theirs. Any structure in which whole planes of the film had slid was set aside, even if lower, since these values are for the unfaulted film. The guest may be lower between the atoms, on top of the face, or where a neighbour has filled the site, none of which is sought here, and nor is any barrier.", "known_errors": ["Our check against measurements, mostly quoted ones, had only lone atoms in pure metals, with no halogen and only two on a lattice site. It added the interstitials' zero-point energies. For the deepest H's energy against the enthalpy of solution in the bulk, in 14 cases (H), rev-vdW-DF2 was off by a mean 0.11 eV (24% of their mean size), and by 21% in the changes between them, which met our mark. The first figure is 42% in RPBE, 52% in BEEF-vdW and 23% in r²SCAN+rVV10. For the face's state against the deepest, beside the enthalpy of segregation, in 15 cases (C, S, Si and H), rev-vdW-DF2 was off by a mean 0.29 eV (23% of their mean size), and by 56% in the changes between them, which missed our mark. The first figure is 25% in RPBE, 25% in BEEF-vdW and 30% in r²SCAN+rVV10. Those on a lattice site were off by 0.70 eV (50%) and 0.75 eV (79%), against measurements that we had marked beforehand as weak.", "In random samples, the differences between a case's states and tops moved by a mean 0.01 eV (1% of their mean size) and at most 0.10 eV, in 174 cases, with two more k-points each way in rev-vdW-DF2. Lone atoms' formation energies then moved by a mean 0.01 eV (1% of their mean size) and at most 0.14 eV, in 171 cases. The Bader charges' grid wasn't tested.", "Our DFT code, a second code with its own datasets, differed on the energies between states and tops by a mean 0.02 eV (1% of their mean size) and at most 0.14 eV, in 122 cases, and in r²SCAN+rVV10 by a mean 0.02 eV (1% of their mean size) and at most 0.15 eV, in 122 cases. It didn't repeat the formation energies.", "On lattice sites, a larger slab moved those differences in rev-vdW-DF2 by a mean 0.11 eV (13% of their mean size) and at most 0.53 eV, in 18 cases, and the formation energies by a mean 0.09 eV (5% of their mean size) and at most 0.59 eV, in 20 cases.", "Between the atoms, a larger slab moved those differences in rev-vdW-DF2 by a mean 0.08 eV (4% of their mean size) and at most 0.37 eV, in 9 cases, and the formation energies by a mean 0.05 eV (4% of their mean size) and at most 0.20 eV, in 9 cases.", "With three times the starts, on the same potential, 1 of 119 states and 1 of 15 tops were new or over 0.05 eV lower."], "sites": [{"site_under_the_outermost_atoms_Å": 0.0, "the_guest_lies": "in the site", "formation_energy_eV": {"rev-vdW-DF2": 0.26, "RPBE": 0.43, "BEEF-vdW": 0.38, "r²SCAN+rVV10": 0.33, "range": "0.17 eV, 49% of their mean size", "signs": "agree"}, "energy_over_that_at_4.2_Å_eV": {"rev-vdW-DF2": -0.53, "RPBE": -0.63, "BEEF-vdW": -0.61, "r²SCAN+rVV10": -0.61, "range": "0.10 eV, 17% of their mean size", "signs": "agree"}, "in_rev-vdW-DF2": {"move_off_the_site_Å": 0.46, "height_over_the_clean_face's_outermost_atoms_Å": -0.45, "nearest_neighbours_Å": {"Rh": [2.17, 2.17, 2.26, 2.27], "Si": [2.32, 2.6]}, "bader_charge_e": 0.01, "largest_move_of_a_film_atom_Å": 0.1, "it_and_its_neighbours_Å": "B 0.00 0.00 -0.45; Rh -0.17 2.14 -0.79; Rh 2.13 0.42 -0.56; Rh 0.95 -2.01 -0.83; Rh -2.24 0.37 -0.53; Si -1.35 -1.67 -1.33; Si -1.22 0.88 -2.58"}}, {"site_under_the_outermost_atoms_Å": 1.4, "the_guest_lies": "in the site", "formation_energy_eV": {"rev-vdW-DF2": 0.72, "RPBE": 0.92, "BEEF-vdW": 0.87, "r²SCAN+rVV10": 0.8, "range": "0.20 eV, 24% of their mean size", "signs": "agree"}, "energy_over_that_at_4.2_Å_eV": {"rev-vdW-DF2": -0.06, "RPBE": -0.14, "BEEF-vdW": -0.12, "r²SCAN+rVV10": -0.14, "range": "0.08 eV, 70% of their mean size", "signs": "agree"}, "in_rev-vdW-DF2": {"move_off_the_site_Å": 0.51, "height_over_the_clean_face's_outermost_atoms_Å": -0.87, "nearest_neighbours_Å": {"Rh": [2.18, 2.19, 2.28, 2.32], "Si": [2.21]}, "bader_charge_e": -0.07, "largest_move_of_a_film_atom_Å": 0.17, "it_and_its_neighbours_Å": "B 0.00 0.00 -0.87; Rh 0.19 -2.15 -0.60; Rh -2.14 -0.43 -0.79; Si 1.32 1.62 -0.13; Rh -0.91 2.07 -0.59; Rh 2.30 -0.34 -0.88"}}, {"site_under_the_outermost_atoms_Å": 2.6, "the_guest_lies": "in the site", "formation_energy_eV": {"rev-vdW-DF2": 0.71, "RPBE": 0.99, "BEEF-vdW": 0.93, "r²SCAN+rVV10": 0.88, "range": "0.28 eV, 32% of their mean size", "signs": "agree"}, "energy_over_that_at_4.2_Å_eV": {"rev-vdW-DF2": -0.08, "RPBE": -0.07, "BEEF-vdW": -0.06, "r²SCAN+rVV10": -0.06, "range": "0.02 eV, of values near zero", "signs": "agree"}, "in_rev-vdW-DF2": {"move_off_the_site_Å": 0.19, "height_over_the_clean_face's_outermost_atoms_Å": -2.63, "nearest_neighbours_Å": {"Rh": [2.16, 2.23, 2.24, 2.32, 2.5, 2.5]}, "bader_charge_e": 0.12, "largest_move_of_a_film_atom_Å": 0.39, "it_and_its_neighbours_Å": "B 0.00 0.00 -2.63; Rh 0.28 1.29 -0.91; Rh -0.97 -1.14 -0.97; Rh 0.17 -2.11 -3.36; Rh -2.13 -0.27 -3.50; Rh 2.31 -0.29 -3.54; Rh -0.86 2.24 -3.32"}}, {"site_under_the_outermost_atoms_Å": 4.2, "the_guest_lies": "in the site", "formation_energy_eV": {"rev-vdW-DF2": 0.79, "RPBE": 1.07, "BEEF-vdW": 0.99, "r²SCAN+rVV10": 0.94, "range": "0.28 eV, 30% of their mean size", "signs": "agree"}, "in_rev-vdW-DF2": {"move_off_the_site_Å": 0.08, "height_over_the_clean_face's_outermost_atoms_Å": -4.28, "nearest_neighbours_Å": {"Rh": [2.29, 2.34, 2.34, 2.34, 2.4, 2.5], "Si": [2.64, 2.68]}, "bader_charge_e": 0.02, "largest_move_of_a_film_atom_Å": 0.15, "it_and_its_neighbours_Å": "B 0.00 0.00 -4.28; Rh -0.14 2.18 -3.60; Rh 2.14 0.39 -3.42; Rh -0.12 -1.31 -6.22; Rh 0.86 -2.08 -3.62; Rh 1.15 1.16 -6.04; Rh -2.29 0.41 -3.37; Si -1.29 -1.64 -2.66; Si -2.31 -0.86 -5.35"}}], "run_times": ["rev-vdW-DF2 single points on a crystal at several volumes in VASP, 2 runs (2 to 8 atoms): 395 to 872 s each on 16 vCPUs (AMD EPYC).", "RPBE single points on a crystal at several volumes in VASP, 2 runs (2 to 8 atoms): 23 to 295 s each on 16 vCPUs (AMD EPYC).", "BEEF-vdW single points on a crystal at several volumes in VASP, 2 runs (2 to 8 atoms): 395 to 846 s each on 16 vCPUs (AMD EPYC).", "r²SCAN+rVV10 single points on a crystal at several volumes in VASP, 2 runs (2 to 8 atoms): 367 to 819 s each on 16 vCPUs (AMD EPYC).", "a search with the learned potential PET-MAD, 5 runs (64 atoms): 43 to 61 s each on 16 vCPUs (AMD EPYC, Intel Xeon).", "rev-vdW-DF2 relaxation of a slab in VASP, with the learned potential PET-MAD choosing the steps, 6 runs (64 atoms): 857 to 1,912 s each on 16 vCPUs (AMD EPYC, Intel Xeon).", "rev-vdW-DF2 single point on a slab in VASP, with Bader's charges by critic2, 5 runs (64 atoms): 755 to 871 s each on 16 vCPUs (AMD EPYC).", "RPBE, BEEF-vdW and r²SCAN+rVV10 single points on a slab in VASP, 5 runs (64 atoms): 2,163 to 4,088 s each on 16 vCPUs (AMD EPYC, Intel Xeon).", "rev-vdW-DF2 test for spin in VASP, 5 runs (64 atoms): 1,607 to 2,012 s each on 16 vCPUs (AMD EPYC, Intel Xeon).", "rev-vdW-DF2 relaxation of a molecule, and its single points in four functionals, in VASP, 2 runs (2 to 4 atoms): 132 to 462 s each on 16 vCPUs (AMD EPYC)."]}